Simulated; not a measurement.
{"formula": "Be2B", "space_group": "Fm-3m", "property": "relaxed structure and ground state", "method": {"name": "revPBE", "program": "dft", "in_general": "The crystal is relaxed with density functional theory in a plane-wave PAW code, using revPBE, a GGA functional, with spin. DFT starts from a learned potential's guess (PET-MAD or PET-OMat) where that lies near the starting structure, and from the starting structure too where the guess goes far. A few collinear magnetic orders are tried wherever a moment survives, and the relaxation keeps the starting symmetry unless such an order lowers it. All this is at 0 K, for perfectly ordered crystals, without zero-point energy, spin–orbit coupling, a Hubbard U or long-range dispersion forces."}, "values": {"volume_Å3_per_atom": 8.1, "density_g_per_cm3": 1.97, "formation_energy_eV_per_atom": 0.041, "band_gap_eV": 0.0, "magnetic_order": "none"}, "structure": {"cell": {"a": 4.597}, "sites": [["Be", "8c", 0.25, 0.25, 0.25], ["B", "4a", 0, 0, 0]], "relaxed_in": "revPBE", "starting_structure": "a measured one from the Crystallography Open Database", "before_relaxation": {"space_group": "Fm-3m", "cell": {"a": 4.67}, "sites": [["Be", "8c", 0.25, 0.25, 0.25], ["B", "4a", 0, 0, 0]]}}, "measured": ["Measured at an unlisted temperature: a = 4.670 Å (Wyckoff, Crystal Structures, volume 1, 1963; COD 9009052). The relaxed volume is 4.6% smaller."], "notes_on_the_results": {"notes": ["Relaxed Be₂B: space group Fm-3m, 3 atoms in the primitive cell, 8.10 Å³ per atom, 1.97 g/cm³", "Neighbours: Be has 4 B at 1.99 Å and 6 Be at 2.30 Å [BeB₄ tetrahedron]. B has 8 Be at 1.99 Å [BBe₈ cube].", "Formation energy: 0.041 eV per atom, from hcp Be (space group P6_3/mmc) and α-rhombohedral B (space group R-3m).", "Magnetism: no moments survive from a start with parallel spins.", "Band gap (revPBE): none, so it is a metal. The density of states at the Fermi level, averaged over about 0.1 eV, is 0.26 per eV per atom."]}, "run_times": {"this_calculation": ["revPBE single point, 3 runs (3 atoms): from 1 s (7×7×7 k-mesh, spin-polarised) to 2 s (11×11×11 k-mesh, spin-polarised, light settings) on 4 vCPUs (Intel Xeon), summing to 4 s.", "revPBE relaxation, 2 runs (3 atoms, 4 steps): 2 s (12×12×12 k-mesh) and 3 s (20×20×20 k-mesh) on 4 vCPUs.", "revPBE single point with band energies (3 atoms, 12×12×12 k-mesh, bands at 256 k-points): 1 s on 4 vCPUs (AMD EPYC).", "Together these used 40 vCPU-seconds."]}}